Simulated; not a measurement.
{"formula": "YbNi2Ge2", "space_group": "I4/mmm", "property": "Bader charges", "method": {"name": "r²SCAN, with Bader's analysis of the density", "program": "our DFT code", "known_error": "In our tests on over 100 crystals, our DFT code's and VASP's mean charges of an element differed by 0.01 e in the median, and by about 0.3 e at most, in perchlorates, where our DFT code's match a calculation with all the electrons."}, "notes": ["A Bader charge is not an oxidation state: in a salt it's usually smaller, and in an alloy it also counts how the atoms share the space.", "Our own script averages the atoms' charges, and gives any maximum of the density on a bond between two like atoms of a non-metal or metalloid to those atoms.", "Electrons between the atoms, as in an electride, count as an atom's unless the density has a maximum there.", "The values leave out spin–orbit coupling.", "The remaining notes are on the crystal's structure and ground state.", "r²SCAN binds trivalent Yb too weakly, by about 0.6 eV for each Yb atom beyond its usual error, and divalent YbCl₂ by 0.4, in our tests against measurement. It also puts Yb's filled 4f levels too high, which narrows the gap of a compound of divalent Yb or closes it."], "caution": "The crystal's structure or ground state is in some doubt; see the notes after the results.", "values": {"mean_charges_e": {"Yb": 1.48, "Ni": -0.31, "Ge": -0.43}, "mean_basin_volumes_Å3": {"Yb": 15.5, "Ni": 13.8, "Ge": 18.2}}, "structure": {"cell": {"a": 4.012, "c": 9.882}, "sites": [["Yb", "2a", 0, 0, 0], ["Ni", "4d", 0, 0.5, 0.25], ["Ge", "4e", 0, 0, 0.3709]], "relaxed_in": "r²SCAN", "starting_structure": "a calculated one from the Materials Project"}, "ground_state": {"method": "r²SCAN", "program": "our DFT code", "energy_above_hull_meV_per_atom": 0, "magnetic_order": "none"}, "notes_on_the_results": {"notes": ["The remaining notes are on the crystal's structure and ground state.", "Spin–orbit coupling takes the ground state's density of states at the Fermi level from 0.87 to 1.34 per eV per atom. So large a change may come from a sharp peak, and is then unreliable."]}, "run_times": {"this_property": ["Our DFT code, r²SCAN single point with Bader charges (5 atoms, 1,152 k-points): 20 s on 4 vCPUs (AMD EPYC)."]}}